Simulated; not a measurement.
{"property": "migration barrier, by several methods", "host": "HfO2", "host_structure": "polar orthorhombic", "defect": "interstitial S", "charge": 2, "unpaired_electrons": 0, "definition": "The highest point of the lowest path that was found on which the guest can travel without end in at least one direction, counted from the defect's lowest form (a form is a relaxed local minimum), at a fixed charge and spin. As for diffusion in equilibrium, the path needn't pass through that form, though a guest that starts there has to get out of it first. The guest may take a host atom's site while that atom stays beside it (within 3.3 Å for the lowest form, unless the path has a lower one, and about 4.7 Å on the way, or 0.3 Å more in the larger cell). It leaves out the energy to form the defect, and any trapping at others. That path is r²SCAN's, for travel along [0 0 1]. A rough first look in r²SCAN tried the charges +2, 0 and −2. This one was taken as the lowest of those over part of the gap. It needn't be the stable one at a given Fermi level.", "in_every_method": "The structures are r²SCAN's, in fixed supercells on the host's r²SCAN lattice, and the other methods' values are at those. A method shares the doubts of those that it builds on. There is no zero-point, thermal or spin–orbit term, and the two functionals have no added dispersion term. The values are for supercells with no spin polarisation, and a state with opposite moments on two parts of the defect can be lower. A charged cell has a uniform background, and no correction, which would nearly cancel in a barrier.", "check_against_measurements": "The only measured barriers of interstitials in oxides were of H, Li and He in TiO₂, SnO₂ and In₂O₃. The methods agreed far better with each other than with those. The search can miss a lower form or path, which no later method would mend, and a measured barrier can include trapping or be along a harder direction.", "methods": [{"method": "r²SCAN", "program": "dft", "how": "Plane-wave PAW DFT, on the host's r²SCAN lattice, with the supercell fixed and all atoms free. Forms were relaxed from many starts and joined by climbing-image elastic bands, in r²SCAN at 420 eV, in 96 sites with one mean-value k-point. The search then went on from its low forms and hops in 288 sites with the Γ point. In all it took 170 relaxations and 145 bands in r²SCAN. r²SCAN's barrier is from single points on the deciding structures, at 520 eV with one mean-value k-point. Those runs were made earlier, and aren't among the times below.", "known_error": "It missed 5 measured barriers in oxides by 0.42 eV on average (at worst 1.16 too low).", "barrier_eV": 1.12}, {"method": "HSE06", "program": "dft", "how": "r²SCAN's value, plus the change from r²SCAN to HSE06 in self-consistent single points, in 96 sites at 520 eV with one mean-value k-point.", "known_error": "It missed 5 measured barriers in oxides by 0.44 eV on average (at worst 1.17 too low).", "barrier_eV": 1.27}, {"method": "RPA+ on r²SCAN's orbitals", "program": "dft", "how": "r²SCAN's value, plus the change from r²SCAN to exact exchange with random-phase correlation and a local short-range correction, evaluated once on r²SCAN's orbitals. That is for the whole cell of 96 sites at 500 eV, without the cores' correlation, at the one k-point (½, ½, 0).", "known_error": "It missed 5 measured barriers in oxides by 0.47 eV on average (at worst 1.16 too low). Another k-point moved its change by up to 0.24 eV in a test with a small gap, and by 0.03 or less in four others.", "barrier_eV": 1.23, "each_run_with_its_scf": ["66.3 minutes on 60 vCPUs, with 38 GiB", "82.1 minutes on 60 vCPUs, with 38 GiB"]}, {"method": "RPA+ on HSE06's orbitals", "program": "dft", "how": "HSE06's value, plus the change from HSE06 to exact exchange with random-phase correlation and a local short-range correction, evaluated once on HSE06's orbitals. That is for the whole cell of 96 sites at 500 eV, without the cores' correlation, at the one k-point (½, ½, 0).", "known_error": "It missed 5 measured barriers in oxides by 0.47 eV on average (at worst 1.16 too low). Other k-points moved its change by up to 0.05 eV in five hops in Si and Ge.", "barrier_eV": 1.24, "each_run_with_its_scf": ["86.5 minutes on 60 vCPUs, with 60 GiB", "69.6 minutes on 60 vCPUs, with 60 GiB"]}, {"method": "CCSD(T) embedded in RPA+", "program": "dft", "how": "The value in RPA+ on HSE06's orbitals, plus the change when coupled cluster with singles, doubles and perturbative triples replaces it for 44 electrons on and around 1 S and 5 O, in the same cell and at the same k-point. It keeps about 8 to 11 virtual natural orbitals for each occupied one, with an MP2 correction for more. The rest of the crystal stays in RPA+.", "known_error": "It missed 5 measured barriers in oxides by 0.46 eV on average (at worst 1.13 too low). A larger region or more virtual orbitals moved it by up to 0.03 eV in five simple closed-shell hops.", "barrier_eV": 1.3, "each_run_with_its_scf_and_rpa": ["119.8 minutes on 60 vCPUs, with 60 GiB", "114.9 minutes on 60 vCPUs, with 60 GiB"]}], "warnings_in_those_runs": {"correlation_precision": "With these settings, the correlated method runs partly below double precision."}, "structures": {"about": "r²SCAN's places in the smaller cell, in Å, of the atoms near the change, at the minimum and then at the saddle, where like atoms are paired by nearness. The saddle needn't lie beside the minimum, so the arrows needn't show a single hop, and an atom's periodic image may be nearer to the guest than the place that is shown. A star marks CCSD(T)'s region.", "unit_cell_ang": [[5.246, 0.0, 0.0], [0.0, 5.03, 0.0], [0.0, 0.0, 5.059]], "supercell_ang": [[10.493, 0.0, 0.0], [5.246, 10.061, 0.0], [5.246, 0.0, 10.118]], "atoms": ["S* 0.00 0.00 0.00 → 1.18 1.03 0.01", "O* 0.70 -0.39 1.40 → 0.83 -0.44 0.73", "O* -1.56 0.15 0.50 → -1.83 0.30 0.64", "O* 1.61 2.34 0.13 → 1.92 2.54 -0.04", "O* -0.68 0.20 -2.01 → -0.52 0.28 -1.91", "O* 3.41 0.30 0.63 → 3.24 0.37 0.57", "Hf 0.02 1.71 1.59 → -0.44 1.35 1.69", "Hf 0.28 -1.70 -1.58 → 0.31 -1.49 -1.32", "Hf 2.93 1.29 -1.21 → 3.11 1.28 -1.43", "O -1.10 -2.39 -0.08 → -1.06 -2.32 0.03", "O 1.99 -0.44 -1.91 → 2.11 -0.49 -1.97", "O 1.34 2.24 -2.42 → 1.39 2.28 -2.46", "O -1.15 2.70 0.08 → -1.07 2.75 0.14", "O 1.46 2.40 2.70 → 1.24 2.33 2.53", "O 1.50 -2.61 -0.04 → 1.55 -2.71 0.03", "Hf -2.40 1.36 -1.31 → -2.29 1.32 -1.19", "Hf 0.31 3.63 -1.17 → 0.30 3.72 -1.20", "Hf 2.68 -1.43 1.35 → 2.67 -1.47 1.35"]}, "run_times": ["r²SCAN single point, in the DFT code, 2 runs (97 atoms): 14 to 17 s each on 16 vCPUs (AMD EPYC).", "HSE06 single point, in the DFT code, 2 runs (97 atoms): 77 to 82 s each on 16 vCPUs (AMD EPYC).", "RPA+ single point on r²SCAN's orbitals, in the DFT code, 2 runs (97 atoms): 3,982 to 4,929 s each on 60 vCPUs (Intel Xeon).", "RPA+ single point on HSE06's orbitals, in the DFT code, 2 runs (97 atoms): 4,176 to 5,191 s each on 60 vCPUs (Intel Xeon).", "CCSD(T) within RPA+ single point on HSE06's orbitals, in the DFT code, 2 runs (97 atoms): 6,897 to 7,190 s each on 60 vCPUs (Intel Xeon)."]}